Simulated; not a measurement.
{"formula": "Ca2CuZn2As3", "space_group": "P6_3/mmc", "property": "infrared spectrum", "method": {"name": "r²SCAN, from the harmonic vibrations at Γ and the Born charges", "program": "dft", "known_error": "In our tests of r²SCAN on 200 measured infrared and Raman lines of 41 crystals, half of the frequencies were within 1.6% and nine in ten within 7%, soft ones worst, but no intensity was compared with a measurement."}, "notes": ["By symmetry, the optical modes are 3A1g + 3E1g + 5E2g, seen in Raman spectra alone; 4A2u + 4E1u, seen in infrared spectra alone; and 5B1g + 3B2u + 3E2u, seen in neither.", "Only a few kinds of bond are examined in naming a mode's motion, so it may also stretch others.", "The lines are at their harmonic, transverse frequencies. Stability away from Γ wasn't calculated. Intensities are areas, averaged over directions and for a mole of the formula as it's written. A relative one has the largest as 100, and is null where symmetry forbids the line. Brackets give the direction of the field that is absorbed. Only the main shares of the kinetic energy are given."], "caution": "The crystal's structure or ground state is in some doubt; see the notes after the results.", "values": {"infrared_active_lines": 8, "strongest_line_cm-1": 194, "its_intensity_km_per_mol": 1117, "total_intensity_km_per_mol": 2400, "highest_polar_longitudinal_frequency_cm-1": 245, "lines": [{"frequency_cm-1": 33, "symmetry": "E2g", "relative_intensity": null, "raman_active": true, "kinetic_energy": "As 45%, Cu 19%, Ca 18%"}, {"frequency_cm-1": 41, "symmetry": "E2u", "relative_intensity": null, "raman_active": false, "kinetic_energy": "Zn 47%, As 46%"}, {"frequency_cm-1": 57, "symmetry": "E1g", "relative_intensity": null, "raman_active": true, "kinetic_energy": "As 48%, Zn 44%"}, {"frequency_cm-1": 62, "symmetry": "B2u", "relative_intensity": null, "raman_active": false, "kinetic_energy": "Zn 47%, As 47%"}, {"frequency_cm-1": 69, "symmetry": "B1g", "relative_intensity": null, "raman_active": false, "kinetic_energy": "Cu 53%, As 32%"}, {"frequency_cm-1": 71, "symmetry": "E1u (⊥ c)", "relative_intensity": 0, "raman_active": false, "kinetic_energy": "As 45%, Cu 29%, Zn 24%"}, {"frequency_cm-1": 75, "symmetry": "E2g", "relative_intensity": null, "raman_active": true, "kinetic_energy": "As 47%, Zn 30%, Cu 22%"}, {"frequency_cm-1": 93, "symmetry": "A2u (∥ c)", "relative_intensity": 1, "raman_active": false, "kinetic_energy": "Cu 70%, As 17%"}, {"frequency_cm-1": 116, "symmetry": "B1g", "relative_intensity": null, "raman_active": false, "kinetic_energy": "Cu 44%, As 42%"}, {"frequency_cm-1": 120, "symmetry": "A2u (∥ c)", "relative_intensity": 6, "raman_active": false, "kinetic_energy": "As 75%"}, {"frequency_cm-1": 124, "symmetry": "A1g", "relative_intensity": null, "raman_active": true, "kinetic_energy": "Zn 95%", "motion": "stretches Zn–As"}, {"frequency_cm-1": 125, "symmetry": "B1g", "relative_intensity": null, "raman_active": false, "kinetic_energy": "Zn 86%"}, {"frequency_cm-1": 147, "symmetry": "E2u", "relative_intensity": null, "raman_active": false, "kinetic_energy": "Ca 84%, Zn 16%"}, {"frequency_cm-1": 148, "symmetry": "E1g", "relative_intensity": null, "raman_active": true, "kinetic_energy": "Ca 86%"}, {"frequency_cm-1": 156, "symmetry": "E1u (⊥ c)", "relative_intensity": 14, "raman_active": false, "kinetic_energy": "Ca 70%"}, {"frequency_cm-1": 157, "symmetry": "E2g", "relative_intensity": null, "raman_active": true, "kinetic_energy": "Ca 73%"}, {"frequency_cm-1": 167, "symmetry": "A1g", "relative_intensity": null, "raman_active": true, "kinetic_energy": "As 79%, Ca 18%", "motion": "stretches Zn–As"}, {"frequency_cm-1": 171, "symmetry": "A2u (∥ c)", "relative_intensity": 70, "raman_active": false, "kinetic_energy": "As 44%, Ca 37%, Zn 15%", "motion": "stretches Zn–As"}, {"frequency_cm-1": 174, "symmetry": "B1g", "relative_intensity": null, "raman_active": false, "kinetic_energy": "As 88%", "motion": "stretches Zn–As"}, {"frequency_cm-1": 194, "symmetry": "E2u", "relative_intensity": null, "raman_active": false, "kinetic_energy": "As 54%, Zn 37%", "motion": "stretches Zn–As"}, {"frequency_cm-1": 194, "symmetry": "E1u (⊥ c)", "relative_intensity": 100, "raman_active": false, "kinetic_energy": "As 53%, Zn 36%", "motion": "stretches Zn–As"}, {"frequency_cm-1": 203, "symmetry": "E1g", "relative_intensity": null, "raman_active": true, "kinetic_energy": "As 52%, Zn 42%", "motion": "stretches Zn–As"}, {"frequency_cm-1": 203, "symmetry": "E2g", "relative_intensity": null, "raman_active": true, "kinetic_energy": "As 51%, Zn 41%", "motion": "stretches Zn–As"}, {"frequency_cm-1": 208, "symmetry": "B2u", "relative_intensity": null, "raman_active": false, "kinetic_energy": "Zn 53%, As 40%", "motion": "stretches Zn–As"}, {"frequency_cm-1": 215, "symmetry": "A2u (∥ c)", "relative_intensity": 6, "raman_active": false, "kinetic_energy": "Ca 46%, Zn 33%, As 20%", "motion": "stretches Zn–As"}, {"frequency_cm-1": 228, "symmetry": "E1u (⊥ c)", "relative_intensity": 17, "raman_active": false, "kinetic_energy": "As 51%, Cu 48%", "motion": "stretches Cu–As"}, {"frequency_cm-1": 228, "symmetry": "E2g", "relative_intensity": null, "raman_active": true, "kinetic_energy": "As 51%, Cu 48%", "motion": "stretches Cu–As"}, {"frequency_cm-1": 247, "symmetry": "B1g", "relative_intensity": null, "raman_active": false, "kinetic_energy": "Ca 71%, As 26%"}, {"frequency_cm-1": 248, "symmetry": "B2u", "relative_intensity": null, "raman_active": false, "kinetic_energy": "Ca 87%"}, {"frequency_cm-1": 252, "symmetry": "A1g", "relative_intensity": null, "raman_active": true, "kinetic_energy": "Ca 81%, As 16%"}]}, "structure": {"cell": {"a": 4.153, "c": 21.88}, "sites": [["Ca", "4e", 0, 0, 0.1595], ["Cu", "2c", "1/3", "2/3", 0.25], ["Zn", "4f", "1/3", "2/3", 0.542], ["As", "2d", "1/3", "2/3", 0.75], ["As", "4f", "1/3", "2/3", 0.0766]], "relaxed_in": "r²SCAN", "starting_structure": "a calculated one, made by putting other elements into a structure from the Materials Project or the Crystallography Open Database and relaxing it with the learned potential PET-OMat"}, "ground_state": {"method": "r²SCAN", "program": "dft", "energy_above_hull_meV_per_atom": 0, "magnetic_order": "none"}, "notes_on_the_results": {"notes": ["The Born charges, as means over directions and each element's atoms, are 2.58 for Ca, 0.32 for Cu, 1.83 for Zn and −3.04 for As. A line's dipole needn't follow from the mean Born charges, since their principal values run from −0.13 to 0.54 for Cu.", "The remaining notes are on the crystal's structure and ground state.", "In r²SCAN, a gap as narrow as this crystal's is often half the real one, or less."]}, "run_times": {"this_property": ["r²SCAN DFPT Γ-point phonons, permittivity and Born charges with their ground state (16 atoms, 162 k-points, 392-point k-mesh for the density and further k-points of its own for the field's response): 4.0 min on 16 vCPUs (Intel Xeon)."]}}